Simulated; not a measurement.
{"formula": "Cu2GeS3", "space_group": "Cc", "property": "the elastic constants, and the bulk, shear and Young's moduli", "method": {"name": "small strains, starting from the crystal as relaxed in LDA", "program": "our DFT code", "run_in": "LDA", "as_run": ["Our DFT code strained the relaxed crystal, in LDA."], "in_general": "The cell is strained slightly along each independent direction, its atoms are relaxed, and the elastic constants are read from the stresses, in the ground state's own method and magnetic order. The moduli are Hill's means for a dense polycrystal at 0 K. They say how a perfect crystal gives at first, and nothing of when it yields or breaks. Our DFT code, VASP or ABINIT gives the forces and stresses, and our own scripts fit the constants to them. Outside our DFT code they also relax the atoms, and they correct VASP's stress for its cutoff."}, "notes": ["Our DFT code strained the relaxed crystal, in LDA."], "structure": {"cell": {"a": 6.32, "b": 11.007, "c": 6.35, "beta": 109.25}, "sites": [["Cu", "4a", 0, 0.0837, 0], ["Cu", "4a", 0.0055, 0.2528, 0.5005], ["Ge", "4a", 0.0194, 0.4117, 0.0187], ["S", "4a", 0.3761, 0.0843, 0.1295], ["S", "4a", 0.3797, 0.2508, 0.6292], ["S", "4a", 0.3895, 0.4149, 0.127]], "relaxed_in": "LDA", "starting_structure": "a calculated one from the Materials Project"}, "values": {"bulk_modulus_in_GPa": 95, "shear_modulus_in_GPa": 39, "Young's_modulus_in_GPa": 104}, "notes_on_the_results": {"notes": ["Elastic constants in GPa (atoms relaxed under strains of about 1%, x along a and y in the plane of a and b): C₁₁ = 162, C₁₂ = 67.6, C₁₃ = 58.0, C₂₂ = 162, C₂₃ = 58.4, C₃₃ = 160, C₄₄ = 32.2, C₅₅ = 33.3, C₆₆ = 45.8, C₁₅ = 14.6, C₂₅ = −13.8, C₃₅ = 1.2, C₄₆ = −13.0.", "A polycrystal, by Hill's mean: bulk modulus 94.7 GPa, shear modulus 39.4 GPa, Young's modulus 104 GPa, Poisson's ratio 0.32."]}, "run_times": {"this_calculation": ["Our DFT code, LDA relaxation in a fixed cell for the elastic constants, 8 runs (12 atoms, 11×11×11 k-mesh): from 1.9 min (5 steps) to 6.4 min (6 steps) on 16 vCPUs (AMD EPYC), summing to 27 min."]}}